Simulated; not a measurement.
{"formula": "Rb2OsO2F4", "space_group": "C2/m", "property": "orbital make-up of the electronic states", "method": {"name": "r²SCAN, with Löwdin's projections of the states", "program": "our DFT code", "known_error": "In our tests on 61 crystals, our DFT code and VASP agreed within 0.05 eV on a centre and 1 point on a share nine times in ten, but another choice of orbitals often changes a share by 10 to 60% of itself, and typically moves a centre by 0.1 eV, or by 0.3 for an early metal's d and 0.7 for a metal's p."}, "notes": ["Our DFT code projects the states on free atoms' orbitals, made orthogonal by Löwdin's method, and our own script averages over energy, so counts and shares are approximate.", "A shell's centre is the mean energy of the middle 80% of its filled states, over all its element's atoms, and its marks are the means around their 10% and 90% points. Its count includes its share of the bonds, so a formally empty shell has one too.", "What a shell has below the lowest energy that is counted, as in the 2s bands of N, O and F, is left out, so its count can be short.", "Energies are from the valence-band top, and states are counted down to −12 eV, or −17 for Rb 4p. A shell may have gaps between its marks, so its centre is a mean and needn't be a level. Weight in a distant band can pull a mark far out, and the centre too.", "The shares of the highest filled and the lowest empty state are means over any states that are degenerate with them. Those within 0.3 eV can differ, since a flatter band nearby can outweigh that state.", "The rest of the states lies in shells that aren't named, such as most elements' outer s, or in no orbital, as between the atoms. Most metals' empty p shells aren't projected on, so their neighbours' counts and shares take in part of that weight.", "These states are calculated without spin–orbit coupling, which would split Os 5d and Rb 4p.", "The remaining notes are on the crystal's structure and ground state.", "The gap in r²SCAN is typically 20 to 30% too narrow, by our tests."], "structure": {"cell": {"a": 10.119, "b": 6.112, "c": 4.769, "beta": 90.84}, "sites": [["Rb", "4i", 0.3365, 0, 0.7024], ["Os", "2a", 0, 0, 0], ["O", "4i", 0.1343, 0, 0.2306], ["F", "8j", 0.0844, 0.2401, 0.7875]], "relaxed_in": "r²SCAN", "starting_structure": "a calculated one, made by putting other elements into a structure from the Materials Project or the Crystallography Open Database and relaxing it with the learned potential PET-OMat"}, "values": {"filled_shells": {"Rb 4p": {"electrons_per_atom": 6.0, "centre_eV": -9.39, "lower_mark_eV": -9.6, "upper_mark_eV": -8.9}, "Os 5d": {"electrons_per_atom": 5.1, "centre_eV": -4.71, "lower_mark_eV": -6.7, "upper_mark_eV": 0.0}, "O 2p": {"electrons_per_atom": 4.7, "centre_eV": -3.45, "lower_mark_eV": -6.3, "upper_mark_eV": -2.3}, "F 2p": {"electrons_per_atom": 5.6, "centre_eV": -4.26, "lower_mark_eV": -6.4, "upper_mark_eV": -2.8}}, "shares_within_0.3_eV_of_the_valence_band_top_percent": {"Os 5d": 66, "F 2p": 32, "the rest": 2}, "shares_within_0.3_eV_of_the_conduction_band_bottom_percent": {"Os 5d": 49, "O 2p": 45, "F 2p": 3, "the rest": 3}, "shares_of_the_highest_filled_state_percent": {"Os 5d": 66, "F 2p": 33, "the rest": 1}, "shares_of_the_lowest_empty_state_percent": {"Os 5d": 49, "O 2p": 44, "F 2p": 3, "the rest": 5}}, "ground_state": {"method": "r²SCAN", "program": "our DFT code", "energy_above_hull_meV_per_atom": 0, "magnetic_order": "none"}, "notes_on_the_results": {"notes": ["The highest energy at which Rb 4p holds most of the states is −9.15 eV, and the next band begins 2.15 eV above that."]}, "run_times": {"this_property": ["Our DFT code, r²SCAN single point with density of states (9 atoms, 150 k-points, 1,452-point k-mesh for the density of states): 16 s on 16 vCPUs (Intel Xeon)."]}}